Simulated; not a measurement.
{"formula": "Mn4Co4GeSi3", "space_group": "Pm", "property": "magnetic ground state among collinear orders", "method": {"name": "r²SCAN", "program": "dft", "known_error": "On metals of V to Ni other than oxides and halides in our tests, it told rightly whether a magnet has a net moment or is an antiferromagnet in 82 of 96, made strong magnets' net moments 14% too large on average, and gave moments to 13 of 22 that have no magnetic order. Its competing phases and elements may have used any of our builds. Put on one zero, their energies agreed within 0.13 meV per atom in nine of ten, but about one magnetic run in fifty ended in another state."}, "notes": ["The moments are spins alone, and a site's is that within a sphere whose radius is about 0.4 of its atom's shortest bond.", "A label such as Mn1 counts that element's sites, in the structure's order.", "The polarisation is averaged over about 0.1 eV.", "Moments that are too large can reverse the polarisation's sign, as they do in iron.", "r²SCAN puts the magnetic metals Cr, Fe and Co too low in energy beside many of their compounds, so one that has been made can seem unstable, most of all where that element is among its competing phases.", "In our tests r²SCAN made most magnetic metals' net moments too large, a few by over half. A weak moment can be several times too large, and even a large one may not be real.", "r²SCAN's large moments on Mn made several metals' volumes over 5% too large in our tests."], "caution": "Some of these results are doubtful; see the notes after them.", "values": {"magnetic_order": "ferromagnetic", "kind_of_order_is_decided_in_this_method": true, "net_moment_μB_per_formula_unit": 15.94, "magnetisation_T": 1.26, "site_moments_μB": {"Mn1": 3.39, "Mn2": 3.39, "Mn3": 3.42, "Mn4": 3.44, "Co1": 0.89, "Co2": 0.82, "Co3": 0.83, "Co4": 0.74, "Ge": -0.09, "Si1": -0.11, "Si2": -0.11, "Si3": -0.1}, "spin_polarisation_at_fermi_level_percent": 41, "list_of_orders": [{"order": "parallel spins", "energy_meV_per_magnetic_atom": 0}, {"order": "spins opposed in none of the Mn3–Mn4 pairs at 2.97 Å, none of the Mn1–Mn2 pairs at 2.99 Å, none at 3.04 Å, all of the Mn2–Mn4 pairs at 3.13 Å and none of the Mn1–Mn3 pairs at 3.20 Å", "energy_meV_per_magnetic_atom": 42}, {"order": "spins opposed in none of the Mn3–Mn4 pairs at 2.97 Å, none of the Mn1–Mn2 pairs at 2.99 Å, none at 3.04 Å, none of the Mn2–Mn4 pairs at 3.13 Å and all of the Mn1–Mn3 pairs at 3.20 Å", "energy_meV_per_magnetic_atom": 44}, {"order": "spins opposed in all of the Mn3–Mn4 pairs at 2.97 Å, all of the Mn1–Mn2 pairs at 2.99 Å, none at 3.04 Å, none of the Mn2–Mn4 pairs at 3.13 Å and none of the Mn1–Mn3 pairs at 3.20 Å", "energy_meV_per_magnetic_atom": 46}]}, "structure": {"cell": {"a": 5.806, "b": 3.731, "c": 6.787, "beta": 90.29}, "sites": [["Mn", "1a", 0, 0, 0], ["Mn", "1a", 0.4964, 0, 0.1201], ["Mn", "1b", 0.0368, 0.5, 0.6183], ["Mn", "1b", 0.525, 0.5, 0.4907], ["Co", "1a", 0.3425, 0, 0.75], ["Co", "1a", 0.8521, 0, 0.359], ["Co", "1b", 0.1729, 0.5, 0.2491], ["Co", "1b", 0.6667, 0.5, 0.8723], ["Ge", "1a", 0.7401, 0, 0.6865], ["Si", "1a", 0.2355, 0, 0.4264], ["Si", "1b", 0.2869, 0.5, 0.9307], ["Si", "1b", 0.7882, 0.5, 0.1854]], "relaxed_in": "r²SCAN", "starting_structure": "a calculated one from the Materials Project"}, "ground_state": {"method": "r²SCAN", "program": "dft", "energy_above_hull_meV_per_atom": 19}, "notes_on_the_results": {"notes": ["By their coarse meshes of k-points, the list's energies can be several meV off.", "This is the lowest state found from 51 collinear starts. The list's distances and energies, per Mn or Co atom, are from rougher runs with fewer k-points, on the structure relaxed from parallel spins. With the two compared states relaxed and with the full k-points, the best other state lies 36 meV per Mn or Co atom higher. The list leaves out further states, from +45 up.", "It isn't a half-metal: the minority spin has a gap of 0.14 eV, but the Fermi level lies 0.06 eV above it."]}}